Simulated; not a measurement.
{"property": "core-level binding energies and their shifts (XPS)", "surface": "bare GaSb(110)", "species": "The face's own top atoms, with nothing added.", "structure_from": "r²SCAN+rVV10 in our DFT code relaxed it.", "series": ["Core levels of the bare (110) faces of zinc-blende semiconductors, changing the compound"], "slab": "The slab was cut from the bulk crystal, with 5 atomic layers and a bare, relaxed back. The lowest 2 are held. Here its cell has 30 Ga and 30 Sb in all, on 1.58 nm².", "definition": "A binding energy is the energy that takes one electron out of that atom's core shell, with the other electrons relaxed and the nuclei held, as in the main line of an X-ray photoelectron spectrum (XPS). It counts from the clean face's vacuum level, with the substrate's own lines held where they are on the clean face, as spectra are aligned in practice. A measured spectrum counts from the sample's Fermi level, and so lies several eV lower, so it's the distances between the lines here, the substrate's included, that compare with one. A shift is this line less the other, so that a positive one is a higher binding energy. Its initial-state part is the change in the depth of the shell's Kohn–Sham level without a hole, and its final-state part is the rest, which is negative where the hole is better screened. Satellites, multiplets and vibrations are left out.", "method": "Plane-wave PAW DFT in VASP 6.6.1, in r²SCAN, HSE06 and PBEsol, all on that one structure, with a cutoff of 450 eV, real-space projectors, Gaussian smearing of 0.05 eV, a shifted 2×2 mesh, and the Coulomb kernel cut off across the vacuum. The PAW files are Ga_d and Sb_d_GW. Each energy is the difference of two self-consistent total energies, with and without the hole (ΔSCF). The hole is spherical and has no spin, and the rest of the core is frozen. The runs have no spin. The electron leaves the slab. Our own classical correction turns the thin slab, with a hole in every cell, into a thick solid with one hole. It treats the hole as a charge in a layered dielectric (after Komsa and Pasquarello, Phys. Rev. Lett. 110, 095505, 2013), whose permittivity is the slab's own answer to a field in r²SCAN. With a hole the bands' fillings are held, with few or no empty bands, so VASP's warnings of too few bands and of their order are expected. The energy is minimised until a step gains under 3 meV, or for at most 16 steps (twice, if those still gain over 30), in PBEsol from the ground state's orbitals, and then in each other functional from the last one's. That aims at the state which grows out of the ground state, though where the hole pulls an empty level down, electrons can drift into it. HSE06 took one point of that mesh, plus r²SCAN's change from there to the whole mesh. Charges are Bader's, from critic2, and count the hole's own. They're only a rough guide to a shift, since a hole makes its atom's basin swell, and the border between two atoms of one element moves easily. A bond here is a distance within about 0.4 Å of the sum of two covalent radii.", "scale": "The calculation gives only differences, so each functional is made to match one measured line of each element, which no shift depends on: Sb 3d5/2 at 528.2 eV from the Fermi level in antimony (as given by the X-Ray Data Booklet), with HSE06 made to match r²SCAN on SbH3 gas instead; Ga 2p3/2 at 1116.4 eV from the Fermi level in gallium (as given by the X-Ray Data Booklet), with HSE06 made to match r²SCAN on GaMe3 gas instead. ", "known_errors": "Our lab check was on bare and ended faces of Si, Ge, diamond and SiC, small organic molecules on Si and Ge, and bare III–V faces. r²SCAN missed 31 measured shifts between two lines of one element in one sample by 0.12 eV on average, or 25% of their mean size (HSE06 by 0.12 eV and PBEsol by 0.14 eV), and by 0.6 at most, and had the right sign in 24 of the 25 of 0.2 eV or more. It missed 6 distances between lines of unlike elements by 0.17 eV on average, or 0.06% (HSE06 by 0.16 eV and PBEsol by 0.24 eV), and by 0.3 at most. In a change of those from one species or surface to another it missed by 0.23 eV, or 25% of the changes' mean size. That met our own marks. The scale of Sb and Ga is set in a metallic crystal, and carries over to other materials less well. On such scales r²SCAN's binding energies of gases were off from measurements by -0.1 to +0.1 eV for Sn, -1.2 to -0.3 eV for Ti, -1.1 to -0.3 eV for Cr, +0.3 to +0.4 eV for Fe and +0.2 to +0.9 eV for Co (at most 0.3%), and no other element was tested. A distance between such a line and another element's has that error too, and shifts between like compounds should be surer. On the molecules by which we chose the PAW files, r²SCAN's shifts differed on average from those of all-electron PySCF, whose whole core relaxes, by 0.01 eV for Sb (0%; 3 molecules; 0.03 eV in the final-state part alone) and 0.04 eV for Ga (2%; 4 molecules; 0.29 eV in the final-state part alone). In tests on a few insulators and semiconductors, a line moved by 0.03 eV on average and 0.16 at most with the holes twice as far apart, at the same coverage (21 holes, in PBEsol); by 0.03 eV on average and 0.10 at most with a thicker slab (9 holes, in PBEsol); by 0.01 eV on average and 0.08 at most with a finer k-mesh (15 holes, in PBEsol); by 0.03 eV on average and 0.13 at most with a cutoff of 600 eV and exact projectors (9 holes, in r²SCAN). Between our thin slabs of one compound, the distance of the substrate's own lines from each other varies by up to about 0.4 eV (0.7 in SrTiO₃). A line also depends on its structure: bonds 0.02 Å shorter moved one molecule's Hf 4f by 0.22 eV.", "substrate": {"about": "Its own lines are of a hole on one atom near the clean slab's middle, which is only 5 Å under its outermost atoms, moved by their initial-state shifts to the mean of that element's atoms there.", "doubt": "The energy of the hole in Ga and Sb was slow to settle, so such a line, and the shifts from it, are less sure.", "binding_energy_eV": {"Ga 2p3/2": {"r²SCAN": 1121.49, "HSE06": 1121.54, "PBEsol": 1121.41}, "Sb 3d5/2": {"r²SCAN": 532.45, "HSE06": 532.44, "PBEsol": 532.55}}, "electronic_permittivity_in_the_slab's_middle_in_r²SCAN": 14.8}, "lines": [{"line": "Sb 3d5/2", "atom": "Sb1", "which_is": "Sb bonded to 3 Ga", "atoms_like_it_with_itself": 6, "bond_lengths_ang": {"Ga": [2.63, 2.63, 2.67]}, "height_over_the_clean_face's_outermost_heavy_atom_ang": 0.0, "doubt": "Its energy was slow to settle, probably as electrons drifted into a level that the hole pulls down. So every functional's value may include some or all of that transfer, and a measured line may be split, or lie higher. ", "binding_energy_eV": {"r²SCAN": 532.16, "HSE06": 532.16, "PBEsol": 532.28}, "shifts": [{"from": "the substrate's own line", "eV": {"r²SCAN": -0.29, "HSE06": -0.29, "PBEsol": -0.27}, "initial-state_part_in_r²SCAN_eV": -0.38, "final-state_part_in_r²SCAN_eV": 0.09}], "in_r²SCAN": {"bader_charge_without_and_with_the_hole_e": [-0.29, -0.36], "correction_for_the_hole's_images_already_included_eV": 1.82}}, {"line": "Ga 2p3/2", "atom": "Ga2", "which_is": "Ga bonded to 3 Sb", "atoms_like_it_with_itself": 6, "bond_lengths_ang": {"Sb": [2.61, 2.63, 2.63]}, "height_over_the_clean_face's_outermost_heavy_atom_ang": -0.8, "doubt": "Its energy was slow to settle, probably as electrons drifted into a level that the hole pulls down. So every functional's value may include some or all of that transfer, and a measured line may be split, or lie higher. ", "binding_energy_eV": {"r²SCAN": 1121.76, "HSE06": 1121.86, "PBEsol": 1121.6}, "shifts": [{"from": "the substrate's own line", "eV": {"r²SCAN": 0.27, "HSE06": 0.33, "PBEsol": 0.19}, "initial-state_part_in_r²SCAN_eV": 0.15, "final-state_part_in_r²SCAN_eV": 0.12}], "in_r²SCAN": {"bader_charge_without_and_with_the_hole_e": [0.32, 0.12], "correction_for_the_hole's_images_already_included_eV": 1.8}}], "agreement_of_the_functionals": {"shifts_whose_sign_they_agree_on": 2, "shifts_whose_sign_they_disagree_on": 0, "their_mean_span": "0.08 eV, or 28% of the shifts' mean size"}, "structure": {"about": "In Å, with z along the outward normal. The atoms with lines are numbered, and the slab's nearest atoms follow.", "cell_ang": [[12.95, 0.0, 0.0], [0.0, 12.209, 0.0], [0.0, 0.0, 20.0]], "atoms": ["Sb1 0.00 0.00 0.00", "Ga2 6.48 -7.39 -0.76", "Sb 6.48 -9.40 -2.44", "Ga -2.16 -1.29 -0.76", "Ga 2.16 -1.29 -0.76", "Sb 8.63 -6.11 0.00", "Sb 4.32 -6.11 0.00", "Ga 0.00 1.27 -2.35"]}, "run_times": ["the ground state of a slab in VASP, in PBEsol and then r²SCAN, with its answer to a field (60 atoms): 2,769 s on 16 vCPUs (Intel Xeon).", "the ground state of a slab in VASP, in PBEsol and then r²SCAN and then HSE06 (60 atoms): 12,270 s on 16 vCPUs (AMD EPYC).", "a core hole of a slab in VASP, in PBEsol and then r²SCAN, 4 runs (60 atoms): 894 to 1,422 s each on 16 vCPUs (AMD EPYC, Intel Xeon).", "a core hole of a slab in VASP, in PBEsol and then r²SCAN and then HSE06, 4 runs (60 atoms): 3,132 to 6,504 s each on 16 vCPUs (AMD EPYC, Intel Xeon).", "a core hole of a slab in VASP, in r²SCAN (60 atoms): 1,165 s on 16 vCPUs (Intel Xeon).", "a core hole of a slab in VASP, in r²SCAN and then HSE06 (60 atoms): 5,912 s on 16 vCPUs (Intel Xeon)."]}